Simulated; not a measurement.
{"series": "GaN with n Zn on cation sites and n Zr on cation sites, in a cell of 48 formula units, as a film at -2% strain", "what_changes": "the number n", "about": "These values are gathered from the members' own records, and the series may have further members that aren't given here. A pair of members is compared in the methods that have both. The methods disagree on it if two put it in opposite orders, each by more than any stated margin, and it's otherwise too close to tell if one is within that margin. Signs are counted likewise. A percentage is null where the mean size is within the margin. Agreement between methods doesn't show that they're right.", "quantities": [{"quantity": "the wurtzite phase's gap, in eV", "methods_and_checks": ["DFT, from structures that the learned potential PET-MAD proposed. Each semilocal functional has its own relaxations, and any other method is a single point on those of r²SCAN+rVV10. A film is a bulk cell, strained from its own composition's stress-free wurtzite phase. The gap counts a defect's level. The nearest checks against measurements follow. The HSE06 gap, against AlScN, AlBN, AlYN and ZnMgO films: 12% off on 13 values (mark 10%); the changes are 39% off; 7 of 8 go the right way. This missed our marks."], "members": [{"member": "n = 0 (Ga48N48)", "r²SCAN+rVV10": 2.44, "r²SCAN": 2.43, "PBEsol": 1.95, "LDA": 2.18, "HSE06": 3.35, "G₀W₀@r²SCAN": 3.72}, {"member": "n = 4 (Ga40Zn4Zr4N48)", "r²SCAN+rVV10": 2.06, "r²SCAN": 2.07, "PBEsol": 1.61, "LDA": 1.8, "HSE06": 2.95}, {"member": "n = 8 (Ga32Zn8Zr8N48)", "r²SCAN+rVV10": 1.76, "r²SCAN": 1.77, "PBEsol": 1.35, "LDA": 1.5, "HSE06": 2.61}], "agreement": {"margin": 0.03, "all methods": {"on_each_member's_sign": {"agree": 3, "disagree": 0}, "on_each_pair's_order": {"agree": 3, "disagree": 0}}, "r²SCAN against r²SCAN+rVV10": {"on_each_member's_sign": {"agree": 3, "disagree": 0}, "on_each_pair's_order": {"agree": 3, "disagree": 0}, "mean_difference": 0.00333, "mean_absolute_difference_as_percent_of_the_mean_size": 0.5, "mean_absolute_difference_in_changes_between_members_as_percent_of_their_mean_size": 2.9}, "PBEsol against r²SCAN+rVV10": {"on_each_member's_sign": {"agree": 3, "disagree": 0}, "on_each_pair's_order": {"agree": 3, "disagree": 0}, "mean_difference": -0.45, "mean_absolute_difference_as_percent_of_the_mean_size": 21.6, "mean_absolute_difference_in_changes_between_members_as_percent_of_their_mean_size": 11.8}, "LDA against r²SCAN+rVV10": {"on_each_member's_sign": {"agree": 3, "disagree": 0}, "on_each_pair's_order": {"agree": 3, "disagree": 0}, "mean_difference": -0.26, "mean_absolute_difference_as_percent_of_the_mean_size": 12.5, "mean_absolute_difference_in_changes_between_members_as_percent_of_their_mean_size": 0.0}, "HSE06 against r²SCAN+rVV10": {"on_each_member's_sign": {"agree": 3, "disagree": 0}, "on_each_pair's_order": {"agree": 3, "disagree": 0}, "mean_difference": 0.883, "mean_absolute_difference_as_percent_of_the_mean_size": 42.3, "mean_absolute_difference_in_changes_between_members_as_percent_of_their_mean_size": 8.8}}}, {"quantity": "the barrier to uniform reversal by the layered hexagonal structure, in meV per formula unit", "methods_and_checks": ["DFT, from structures that the learned potential PET-MAD proposed. Each semilocal functional has its own relaxations, and any other method is a single point on those of r²SCAN+rVV10. A film is a bulk cell, strained from its own composition's stress-free wurtzite phase. A barrier is its top over the starting state, so it leaves out the larger climb from any lower structure on the way. Barriers have no measured values. The nearest checks against measurements follow, for r²SCAN+rVV10. The steepest slope of a uniform reversal's energy against its polarisation, in stress-free cells, against alloy films' coercive fields: 4.0 times as large on 9 values (mark 50%). This missed our marks. In clamped AlScN it's 6 times. Films switch by nuclei and moving walls. That slope's relative changes, against those of coercive fields: the changes are 39% off; 12 of 14 go the right way. This met our marks."], "members": [{"member": "n = 0 (Ga48N48)", "r²SCAN+rVV10": 705.4, "r²SCAN": 683.9, "PBEsol": 672.4, "LDA": 710.8, "HSE06": 693.9, "RPA@r²SCAN": 721.7}, {"member": "n = 4 (Ga40Zn4Zr4N48)", "r²SCAN+rVV10": 551.2, "r²SCAN": 536.5, "PBEsol": 522.4, "LDA": 552.1, "HSE06": 545.7}, {"member": "n = 8 (Ga32Zn8Zr8N48)", "r²SCAN+rVV10": 460.6, "r²SCAN": 449.3, "PBEsol": 433.9, "LDA": 457.6, "HSE06": 458.2}], "agreement": {"margin": 2.0, "all methods": {"on_each_member's_sign": {"agree": 3, "disagree": 0}, "on_each_pair's_order": {"agree": 3, "disagree": 0}}, "r²SCAN against r²SCAN+rVV10": {"on_each_member's_sign": {"agree": 3, "disagree": 0}, "on_each_pair's_order": {"agree": 3, "disagree": 0}, "mean_difference": -15.8, "mean_absolute_difference_as_percent_of_the_mean_size": 2.8, "mean_absolute_difference_in_changes_between_members_as_percent_of_their_mean_size": 4.2}, "PBEsol against r²SCAN+rVV10": {"on_each_member's_sign": {"agree": 3, "disagree": 0}, "on_each_pair's_order": {"agree": 3, "disagree": 0}, "mean_difference": -29.5, "mean_absolute_difference_as_percent_of_the_mean_size": 5.2, "mean_absolute_difference_in_changes_between_members_as_percent_of_their_mean_size": 2.6}, "LDA against r²SCAN+rVV10": {"on_each_member's_sign": {"agree": 3, "disagree": 0}, "on_each_pair's_order": {"agree": 3, "disagree": 0}, "mean_difference": 1.1, "mean_absolute_difference_as_percent_of_the_mean_size": 0.5, "mean_absolute_difference_in_changes_between_members_as_percent_of_their_mean_size": 3.4}, "HSE06 against r²SCAN+rVV10": {"on_each_member's_sign": {"agree": 3, "disagree": 0}, "on_each_pair's_order": {"agree": 3, "disagree": 0}, "mean_difference": -6.47, "mean_absolute_difference_as_percent_of_the_mean_size": 1.1, "mean_absolute_difference_in_changes_between_members_as_percent_of_their_mean_size": 3.7}}}, {"quantity": "the barrier on the lowest free path found, in meV per formula unit", "methods_and_checks": ["DFT, from structures that the learned potential PET-MAD proposed. Each semilocal functional has its own relaxations, and any other method is a single point on those of r²SCAN+rVV10. A film is a bulk cell, strained from its own composition's stress-free wurtzite phase. A barrier is its top over the starting state, so it leaves out the larger climb from any lower structure on the way. On a free path the rows of atoms needn't reverse in step, so its barrier depends on the cell's size. The main method is r²SCAN+rVV10. The other methods have only the saddle that is highest in the main one. Barriers have no measured values. The nearest checks against measurements follow, for r²SCAN+rVV10. The steepest slope of a uniform reversal's energy against its polarisation, in stress-free cells, against alloy films' coercive fields: 4.0 times as large on 9 values (mark 50%). This missed our marks. In clamped AlScN it's 6 times. Films switch by nuclei and moving walls. That slope's relative changes, against those of coercive fields: the changes are 39% off; 12 of 14 go the right way. This met our marks."], "members": [{"member": "n = 0 (Ga48N48)", "r²SCAN+rVV10": 141.5, "r²SCAN": 133.8, "PBEsol": 132.8, "LDA": 142.3, "HSE06": 131.4}, {"member": "n = 4 (Ga40Zn4Zr4N48)", "r²SCAN+rVV10": 114.9, "r²SCAN": 107.4, "PBEsol": 107.7, "LDA": 115.9, "HSE06": 103.8}, {"member": "n = 8 (Ga32Zn8Zr8N48)", "r²SCAN+rVV10": 103.4, "r²SCAN": 96.5, "PBEsol": 97.0, "LDA": 103.9, "HSE06": 92.8}], "agreement": {"margin": 2.0, "all methods": {"on_each_member's_sign": {"agree": 3, "disagree": 0}, "on_each_pair's_order": {"agree": 3, "disagree": 0}}, "r²SCAN against r²SCAN+rVV10": {"on_each_member's_sign": {"agree": 3, "disagree": 0}, "on_each_pair's_order": {"agree": 3, "disagree": 0}, "mean_difference": -7.37, "mean_absolute_difference_as_percent_of_the_mean_size": 6.1, "mean_absolute_difference_in_changes_between_members_as_percent_of_their_mean_size": 2.1}, "PBEsol against r²SCAN+rVV10": {"on_each_member's_sign": {"agree": 3, "disagree": 0}, "on_each_pair's_order": {"agree": 3, "disagree": 0}, "mean_difference": -7.43, "mean_absolute_difference_as_percent_of_the_mean_size": 6.2, "mean_absolute_difference_in_changes_between_members_as_percent_of_their_mean_size": 6.0}, "LDA against r²SCAN+rVV10": {"on_each_member's_sign": {"agree": 3, "disagree": 0}, "on_each_pair's_order": {"agree": 3, "disagree": 0}, "mean_difference": 0.767, "mean_absolute_difference_as_percent_of_the_mean_size": 0.6, "mean_absolute_difference_in_changes_between_members_as_percent_of_their_mean_size": 1.3}, "HSE06 against r²SCAN+rVV10": {"on_each_member's_sign": {"agree": 3, "disagree": 0}, "on_each_pair's_order": {"agree": 3, "disagree": 0}, "mean_difference": -10.6, "mean_absolute_difference_as_percent_of_the_mean_size": 8.8, "mean_absolute_difference_in_changes_between_members_as_percent_of_their_mean_size": 2.6}}}, {"quantity": "the polarisation that reverses by the layered hexagonal structure, in μC/cm²", "methods_and_checks": ["DFT, from structures that the learned potential PET-MAD proposed. Each semilocal functional has its own relaxations, and any other method is a single point on those of r²SCAN+rVV10. A film is a bulk cell, strained from its own composition's stress-free wurtzite phase. The nearest checks against measurements follow, for r²SCAN+rVV10. The polarisation, against the remanent one of AlScN, AlBN, AlYN, AlGdN, GaScN and ZnMgO films: 7% off on 15 values (mark 10%); the changes are 37% off; 6 of 6 go the right way. This met our marks."], "members": [{"member": "n = 0 (Ga48N48)", "r²SCAN+rVV10": 142.6, "r²SCAN": 142.0, "PBEsol": 141.9, "LDA": 145.2}, {"member": "n = 4 (Ga40Zn4Zr4N48)", "r²SCAN+rVV10": 136.2, "r²SCAN": 135.4, "PBEsol": 136.0, "LDA": 138.9}, {"member": "n = 8 (Ga32Zn8Zr8N48)", "r²SCAN+rVV10": 131.2, "r²SCAN": 130.6, "PBEsol": 131.3, "LDA": 133.7}], "agreement": {"margin": 0.3, "all methods": {"on_each_member's_sign": {"agree": 3, "disagree": 0}, "on_each_pair's_order": {"agree": 3, "disagree": 0}}, "r²SCAN against r²SCAN+rVV10": {"on_each_member's_sign": {"agree": 3, "disagree": 0}, "on_each_pair's_order": {"agree": 3, "disagree": 0}, "mean_difference": -0.667, "mean_absolute_difference_as_percent_of_the_mean_size": 0.5, "mean_absolute_difference_in_changes_between_members_as_percent_of_their_mean_size": 1.8}, "PBEsol against r²SCAN+rVV10": {"on_each_member's_sign": {"agree": 3, "disagree": 0}, "on_each_pair's_order": {"agree": 3, "disagree": 0}, "mean_difference": -0.267, "mean_absolute_difference_as_percent_of_the_mean_size": 0.2, "mean_absolute_difference_in_changes_between_members_as_percent_of_their_mean_size": 7.0}, "LDA against r²SCAN+rVV10": {"on_each_member's_sign": {"agree": 3, "disagree": 0}, "on_each_pair's_order": {"agree": 3, "disagree": 0}, "mean_difference": 2.6, "mean_absolute_difference_as_percent_of_the_mean_size": 1.9, "mean_absolute_difference_in_changes_between_members_as_percent_of_their_mean_size": 1.8}}}]}